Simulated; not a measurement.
{"formula": "Zr7S12", "space_group": "P-1", "property": "core-level shift in X-ray photoemission", "of": {"line": "Zr 3d", "reference": "zirconium, in space group 194"}, "method": {"name": "r²SCAN without spin–orbit coupling, with a core electron lifted to the Fermi level on one atom in a supercell of 76 atoms, and the valence electrons relaxed (ΔSCF). Our own script subtracts the reference crystal's result", "program": "VASP 6.6.1", "known_error": "In our tests on 43 lines of metals it missed the measured shifts by 0.3 eV on average, and Pd's and Pt's in intermetallics were about 0.6 too high."}, "notes": ["The sites of Zr are numbered as the structure lists them, and a value without a site is the mean over its atoms.", "A positive shift is a higher binding energy than the reference's. The initial-state part is from the level's depth in the ground state, and the screening part is positive where the hole is screened less well than in the reference. Satellites, vibrations and surfaces are left out.", "The level's depth is from the crystal's own cell, and the screening part from two runs of the supercell with the same settings, with the hole and without. There the hole's atom is a species of its own, and the others may have softer PAW files.", "The reference was calculated at its measured structure."], "values": {"binding_energy_from_the_fermi_level_eV": 180.19, "binding_energy_shift_eV": 1.39, "initial_state_part_eV": 1.4, "screening_part_eV": -0.01, "binding_energy_from_the_fermi_level_by_site_eV": {"Zr1": 180.25, "Zr2": 180.23, "Zr3": 180.36, "Zr4": 180.29, "Zr5": 180.18, "Zr6": 180.03, "Zr7": 180.11, "Zr8": 180.11}, "binding_energy_shift_by_site_eV": {"Zr1": 1.45, "Zr2": 1.43, "Zr3": 1.56, "Zr4": 1.49, "Zr5": 1.38, "Zr6": 1.23, "Zr7": 1.31, "Zr8": 1.31}, "initial_state_part_by_site_eV": {"Zr1": 1.47, "Zr2": 1.47, "Zr3": 1.43, "Zr4": 1.55, "Zr5": 1.35, "Zr6": 1.39, "Zr7": 1.35, "Zr8": 1.22}, "screening_part_by_site_eV": {"Zr1": -0.02, "Zr2": -0.04, "Zr3": 0.13, "Zr4": -0.06, "Zr5": 0.03, "Zr6": -0.16, "Zr7": -0.04, "Zr8": 0.09}, "counted_from": "the Fermi level", "reference_counted_from": "the Fermi level"}, "structure": {"cell": {"a": 7.314, "b": 9.64, "c": 12.302, "alpha": 80.42, "beta": 89.78, "gamma": 79.12}, "sites": [["Zr", "1a", 0, 0, 0], ["Zr", "1d", 0.5, 0, 0], ["Zr", "2i", 0.0787, 0.6673, 0.4964], ["Zr", "2i", 0.1688, 0.3264, 0.9979], ["Zr", "2i", 0.2527, 1.0034, 0.5008], ["Zr", "2i", 0.3184, 0.7253, 0.7342], ["Zr", "2i", 0.3344, 0.6669, 0.0116], ["Zr", "2i", 0.4185, 0.3392, 0.4985], ["S", "2i", 0.0301, 0.8635, 0.6264], ["S", "2i", 0.0578, 0.7524, 0.1242], ["S", "2i", 0.1109, 0.5846, 0.8796], ["S", "2i", 0.1311, 0.4704, 0.3781], ["S", "2i", 0.2011, 0.1964, 0.6212], ["S", "2i", 0.2287, 0.0841, 0.1206], ["S", "2i", 0.273, 0.9118, 0.8759], ["S", "2i", 0.2995, 0.8029, 0.383], ["S", "2i", 0.3639, 0.5223, 0.6289], ["S", "2i", 0.4027, 0.4107, 0.1259], ["S", "2i", 0.4341, 0.2487, 0.875], ["S", "2i", 0.4621, 0.1372, 0.3726]], "relaxed_in": "r²SCAN", "starting_structure": "a guess, made by putting other elements into another crystal's structure, and relaxing or resizing it with learned potentials"}, "ground_state": {"method": "r²SCAN", "program": "our DFT code", "energy_above_hull_meV_per_atom": 10, "magnetic_order": "none"}, "run_times": {"this_property": ["VASP, r²SCAN ground state with its core levels, 2 runs: 45 s (2 atoms, 5,733 k-points) and 37 min (38 atoms, 120 k-points) on 16 vCPUs (AMD EPYC).", "VASP, r²SCAN ΔSCF core-level binding energy from a ground state and a core-hole run, 9 runs: from 9.2 min (36 atoms, 48 k-points) to 2.8 h (76 atoms, 18 k-points) on 16 vCPUs (AMD EPYC), summing to 8.8 h.", "Together these used 151 vCPU-hours.", "Its runs, timed or not, include those on its reference."]}}